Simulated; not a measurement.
{"formula": "FeCo7Ni2", "space_group": "P-1", "property": "orbital make-up of the electronic states", "method": {"name": "r²SCAN, with Löwdin's projections of the states", "program": "our DFT code", "known_error": "In our tests on 61 crystals, our DFT code and VASP agreed within 0.05 eV on a centre and 1 point on a share nine times in ten, but another choice of orbitals often changes a share by 10 to 60% of itself, and typically moves a centre by 0.1 eV, or by 0.3 for an early metal's d and 0.7 for a metal's p."}, "notes": ["Our DFT code projects the states on free atoms' orbitals, made orthogonal by Löwdin's method, and our own script averages over energy, so counts and shares are approximate.", "A shell's centre is the mean energy of the middle 80% of its filled states, over all its element's atoms, and its marks are the means around their 10% and 90% points. Its count includes its share of the bonds, so a formally empty shell has one too.", "Energies are from the Fermi level, and states are counted down to −12 eV. A shell may have gaps between its marks, so its centre is a mean and needn't be a level. Weight in a distant band can pull a mark far out, and the centre too.", "Densities of states are of both spins, and are converged to about 5%, except beside narrow peaks and in dips. Those at the Fermi level are averaged over about 0.1 eV, so beside a steep edge they take in its tail.", "The rest of the states lies in shells that aren't named, such as most elements' outer s, or in no orbital, as between the atoms. Most metals' empty p shells aren't projected on, so their neighbours' counts and shares take in part of that weight.", "The remaining notes are on the crystal's structure and ground state.", "r²SCAN puts the magnetic metals Cr, Fe and Co too low in energy beside many of their compounds, so one that has been made can seem unstable, most of all where that element is among its competing phases.", "r²SCAN can give a metal moments that are too large, or that the real one lacks, and can choose the wrong order."], "values": {"filled_shells": {"Fe 3d": {"electrons_per_atom": 6.7, "centre_eV": -3.14, "lower_mark_eV": -5.2, "upper_mark_eV": -1.1}, "Co 3d": {"electrons_per_atom": 7.8, "centre_eV": -2.89, "lower_mark_eV": -5.0, "upper_mark_eV": -1.0}, "Ni 3d": {"electrons_per_atom": 8.8, "centre_eV": -2.42, "lower_mark_eV": -4.4, "upper_mark_eV": -0.9}}, "states_at_the_fermi_level_per_eV_per_atom": 0.86, "mean_states_per_eV_per_atom_in_ranges_from_the_fermi_level": {"−1.5 to 0 eV": 1.13, "−0.3 to 0 eV": 0.81, "0 to 0.3 eV": 0.9, "0 to 1.5 eV": 1.07}, "shares_at_the_fermi_level_percent": {"Co 3d": 66, "Ni 3d": 17, "Fe 3d": 5, "the rest": 11}, "states_at_the_fermi_level_per_eV_per_atom_of_its_element": {"Fe 3d": 0.44, "Co 3d": 0.82, "Ni 3d": 0.75}}, "structure": {"cell": {"a": 4.314, "b": 4.295, "c": 6.558, "alpha": 109.31, "beta": 102.88, "gamma": 99.27}, "sites": [["Fe", "1a", 0, 0, 0], ["Co", "1f", 0.5, 0, 0.5], ["Co", "2i", 0.1012, 0.2049, 0.6981], ["Co", "2i", 0.2022, 0.4029, 0.4046], ["Co", "2i", 0.3075, 0.6032, 0.102], ["Ni", "2i", 0.3984, 0.8008, 0.7996]], "relaxed_in": "r²SCAN", "starting_structure": "a calculated one from the Alexandria database"}, "ground_state": {"method": "r²SCAN", "program": "our DFT code", "energy_above_hull_meV_per_atom": 59, "magnetic_order": "ferromagnetic"}, "notes_on_the_results": {"notes": ["Within 1.5 eV of the Fermi level the density of states, per eV and atom and averaged over about 0.1 eV, is highest (2.41) at the lower end of that range. Within 1.5 eV of the Fermi level it is lowest (0.75) at −0.65 eV."]}, "run_times": {"this_property": ["Our DFT code, r²SCAN single point with density of states (10 atoms, 486 k-points, 2,816-point k-mesh for the density of states, spin-polarised): 3.1 min on 16 vCPUs (AMD EPYC)."]}}